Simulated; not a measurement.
{"formula": "BaZrZn4", "space_group": "P6/mmm", "property": "relaxed structure and formation energy", "method": {"name": "r²SCAN", "program": "dft", "known_error": "On alloys and other crystals with few anions or none in our tests, it missed measured formation enthalpies by 0.05 eV per atom and volumes by 1.5% on average. Its competing phases and elements may have used any of our builds. Put on one zero, their energies agreed within 0.13 meV per atom in nine of ten, but about one magnetic run in fifty ended in another state."}, "notes": ["The hull is built from a list of measured and predicted phases of these elements, in the same method. Most of those were relaxed by a learned potential and then loosely by DFT, which in a few left the potential's cell as it was.", "In our tests the cohesive energies of 22 transition metals missed by 0.4 eV per atom on average, and a compound carries its elements' errors in proportion.", "The states at the Fermi level are averaged over about 0.1 eV.", "Our list of phases has no other structure of this formula, so none was compared."], "structure": {"cell": {"a": 4.402, "c": 7.937}, "sites": [["Ba", "1a", 0, 0, 0], ["Zr", "1b", 0, 0, 0.5], ["Zn", "4h", "1/3", "2/3", 0.325]], "relaxed_in": "r²SCAN", "before_relaxation": {"source": "a guess, made by putting other elements into a known structure and scaling its cell", "space_group": "P6/mmm", "cell": {"a": 4.414, "c": 7.472}, "sites": [["Ba", "1a", 0, 0, 0], ["Zr", "1b", 0, 0, 0.5], ["Zn", "4h", "1/3", "2/3", 0.291]]}}, "values": {"formation_energy_eV_per_atom": -0.311, "energy_above_hull_meV_per_atom": 0, "cohesive_energy_eV_per_atom": 2.58, "band_gap_eV": 0.0, "states_at_fermi_level_per_eV_per_atom": 0.56, "unenhanced_sommerfeld_coefficient_mJ_per_K2_per_mol_of_atoms": 1.31, "density_g_per_cm3": 6.11, "volume_Å3_per_atom": 22.2, "magnetic_order": "none", "dimensions_of_bonding": 3, "is_polar": false, "nearest_neighbours_Å": {"Zn–Zn": 2.54, "Zr–Zn": 2.9, "Ba–Zn": 3.62}, "neighbours": {"Ba": "12 Zn at 3.62 Å, 2 Zr at 3.97 Å and 6 Ba at 4.40 Å", "Zr": "12 Zn at 2.90 Å and 2 Ba at 3.97 Å", "Zn": "4 Zn (3 at 2.54 and 1 at 2.78 Å), 3 Zr at 2.90 Å and 3 Ba at 3.62 Å"}, "lowest_mixture_of_other_formulas": [{"formula": "ZrZn2", "space_group": "Fd-3m", "share_of_atoms": 0.5, "formation_energy_eV_per_atom": -0.374, "structure_is_from": "the Materials Project"}, {"formula": "Ba2Zn3", "space_group": "Immm", "share_of_atoms": 0.357, "formation_energy_eV_per_atom": -0.215, "structure_is_from": "Alexandria"}, {"formula": "BaZn5", "space_group": "Cmcm", "share_of_atoms": 0.143, "formation_energy_eV_per_atom": -0.26, "structure_is_from": "the Materials Project"}], "energy_above_that_mixture_meV_per_atom": -9}, "notes_on_the_results": {"notes": ["DFT reaches this structure both by itself and after a learned potential has taken the relaxation's first steps. No distortion of lower symmetry was looked for, except any that an order of spins or orbitals brings, so the crystal may be unstable against one.", "The formation energy is relative to bcc Ba, ω-Zr (lower in r²SCAN than its usual form) and hcp Zn.", "No lower state came from starting with parallel or opposed spins."]}, "run_times": {"relaxation_and_ground_state": ["The learned potential PET-MAD, first guess at the structure, which DFT may not use (6 atoms): 12 s on 4 vCPUs (AMD EPYC).", "r²SCAN single point, 10 runs: from 6 s (6 atoms, 81 k-points, spin-polarised) to 16 s (12 atoms, 192 k-points, spin-polarised, light settings) on 4 vCPUs (AMD EPYC), summing to 95 s.", "r²SCAN single point, 2 runs (12 atoms, spin-polarised, light settings): 7 s (160 k-points) and 9 s (256 k-points) on 16 vCPUs (AMD EPYC).", "r²SCAN relaxation, 2 runs (6 atoms, 5 steps): 12 s (144 k-points) and 16 s (405 k-points) on 4 vCPUs (AMD EPYC).", "r²SCAN single point with band energies (6 atoms, 405 k-points, bands at 155 k-points): 12 s on 4 vCPUs (AMD EPYC).", "Together these used 14 vCPU-minutes."]}}